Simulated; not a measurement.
{"step": "Al(CH3)2Cl* → Al(CH3)Cl* + CH3*", "covered_by": "CO*, 6 in the cell, or 6.6 a nm²", "face": "CoAl(110)", "about": "Part of a network of reactions for the thermal atomic layer deposition of CoAl on itself. The slab was cut from the crystal at rev-vdW-DF2's lattice (a = 2.839 Å), and is 6.2 Å thick, with its lowest 50% of atoms held and Al and Co outermost. It's the face that NiAl and RhAl have lowest in rev-vdW-DF2, and its surface energy is 5% above that of CoAl's own lowest, (210), at the middle of the film's range of chemical potentials. In rev-vdW-DF2's tests of this slab with Cl, CO and an adatom, a finer k-mesh than the energies' moved an energy of adsorption by up to 0.02 eV (0.8%), a wider cell (where the site was the same) by 0.006 eV (0.3%), and more held layers by 0.04 eV (1.9%), where the percentages are of those energies' mean size. The clean slab has no moment in rev-vdW-DF2, but r²SCAN+rVV10 has a magnetic state that is 41 meV an atom lower, which isn't used.", "method": "Plane-wave PAW DFT in our DFT code. rev-vdW-DF2 made the structures and vibrations, from starts that learned potentials proposed, and r²SCAN+rVV10, optB88-vdW and RPBE are single points on those structures. optB88-vdW is close kin to rev-vdW-DF2, so their agreement shows little. RPBE has no dispersion, so it binds large fragments too weakly, to the slab and to each other. A star marks what is adsorbed. Energies are electronic, with no zero-point energy unless they say so. PET-MAD ran with D3 dispersion. The slab is Al32Co32, with its lowest 32 atoms held, in a cell of 0.91 nm² by 25 Å, with a dipole correction. Its k-mesh is 2×2 shifted for structures and 3×3 shifted for energies, which are extrapolated from a Gaussian smearing of 0.2 eV. Each energy had a search for lower electronic states. rev-vdW-DF2's also tested for a magnet, and the other methods have spin only where it found one. In a bond or a structure the slab's atoms are marked (s) and the layer's (l), and z is from the slab's highest atom under the layer alone. Atoms count as bonded within 1.22 times the sum of their covalent radii plus 0.1 Å, and hollows of different stacking aren't told apart. Wavenumbers are with the slab held still, so by the reduced mass the stretch of a bond to one of its atoms is too low, by up to about half where that atom is much the lighter. The layer is held still too, so the stretch of a heavy atom's bond to one of its light atoms can be several times too low. The layer's copies are spectators, and whatever the equation names is added to them. Every structure has that same count, which stay whole on the slab but are arranged anew, and its energy is taken against the layer alone, as its own search arranged it, which needn't be the lowest way. What is added can squeeze the spectators into the rest of a small cell, which can cost more than on a wide face at this coverage. Only a metal atom that is added, bare or in a complex, may bond to spectators, and not if one of its ligands is their like. Any other bond to one counts as another species, and so as another step. Whether such a layer would form, or last at a process's temperature, isn't tested here. Each reactant and product is at its lowest found, in a cell of its own with the whole layer. But Al(CH3)2Cl* was sought by landing the free molecule, so a lower form may lie behind a barrier. A path may pass through such a form, and the values still count from the given one.", "the_layer_alone_in_rev-vdW-DF2": {"copies_by_their_bonds": {"C to 1 Co": 6}}, "search": "The learned potential PET-MAD began 18 scans and 40 guesses with the bonds half made, tried tops in 64 further arrangements of the spectators, and refined the lowest. DFT tried 2 of its lowest paths, and a lower one may exist. Moves between sites, of the spectators too, are taken to be faster than the step.", "known_errors": ["Against 15 barriers of small molecules on Ru, Rh, Ir and NiAl, derived from measurements (three are those of functionals that match molecular beams, one of them RPBE), the mean absolute error was 0.41 eV (46% of the mean size) in rev-vdW-DF2, 0.50 (55%) in r²SCAN+rVV10, 0.35 (39%) in optB88-vdW and 0.16 (18%) in RPBE. On average rev-vdW-DF2 put the 7 from the gas 0.56 eV (77%) too low, the 5 splittings on the surface 0.29 eV (31%) too low and the 3 recombinations 0.28 eV (22%) too high. In rev-vdW-DF2, 29 differences between them of over 0.2 eV (0.87 on average) were 58% off, and 86% had the right sign. So rev-vdW-DF2 missed our pass mark (0.2 eV and 25%, with differences under 50% off and 85% right in sign). RPBE met it. Trends between faces are barely tested. No measured case had a halogen, a precursor or a large ligand, or was on Mo or a silicide.", "In all 26 whole reactions that were checked against tabulated enthalpies (of metal halides, carbonyls and RuO₄), all four methods put the way from the gaseous precursor to the film too far uphill, by a mean 1.6 to 1.9 eV a molecule (47% to 57% of the mean size). Their spread doesn't show this error, and how it's shared among the steps is unknown.", "That check is of clean faces. Among spectators only two values were checked, water's binding among O on Ru and CO's barrier to burning among O on Rh (with 0.44 of a layer, against the measured 0.5), and the mean absolute error was 0.18 eV (20% of the mean size) in rev-vdW-DF2, 0.33 (37%) in r²SCAN+rVV10, 0.18 (21%) in optB88-vdW and 0.27 (30%) in RPBE. These are too few for a pass.", "A lower arrangement may exist. A fragment that is no step's reactant has seldom had such a start.", "Of 161 random states and tops on covered faces, a search twice as long from another seed found one lower by over 0.1 eV for 29 (18%), by 1.12 eV at most, and only a higher one for 25. It found one for 1 of the 2 that had none.", "In 14 random cases with no spin in the narrower cells, VASP's r²SCAN+rVV10 gave the saddles' heights over their two ends within 0.008 eV of this program's on average (1.0% of their mean size), and 0.04 eV at worst."], "outcome": "The top is a saddle that was converged on DFT's forces, with a negative curvature along its mode. DFT relaxations from its two sides gave the structures before and after it. Those could stop at 0.05 eV/Å, so either may be a shelf and no true minimum.", "top_above_the_reactants_eV": {"covered": {"rev-vdW-DF2": 0.27, "r²SCAN+rVV10": 0.01, "optB88-vdW": 0.4, "RPBE": 0.87, "range": "0.86 eV, 222% of their mean size (0.39 eV without RPBE)"}, "clean": {"r²SCAN+rVV10": 0.09, "optB88-vdW": 0.26, "RPBE": 0.33}}, "top_above_the_free_molecule_eV": {"covered": {"rev-vdW-DF2": -0.76, "r²SCAN+rVV10": -1.11, "optB88-vdW": -0.76, "RPBE": 1.07, "range": "2.18 eV, 236% of their mean size (0.35 eV without RPBE)", "signs": "differ, but only by RPBE's"}, "clean": {"r²SCAN+rVV10": -1.63, "optB88-vdW": -1.28, "RPBE": -0.2}}, "rise_of_the_top_from_the_clean_face_eV": {"r²SCAN+rVV10": 0.52, "optB88-vdW": 0.52, "RPBE": 1.27, "signs": "agree"}, "entrance": "PET-MAD pressed the molecule through the layer onto the slab and lifted it off in several ways, and DFT relaxed only the highest point of the lowest one or two, with the height of its centre held and springs that keep its bonds from stretching far, which can raise it. A point whose layer then moved by over 0.8 Å is passed over, so the easiest way in may be lower. It lay 5.7 Å from the slab, and at -0.23 eV against the free molecule in rev-vdW-DF2. So no clear barrier over the gas was seen, but the potential may hide one further in.", "rates": {"about": "By transition-state theory, at kT/h over the highest in free energy of the top and the two sides, with no tunnelling, diffusion or count of equivalent paths. Where two fragments meet, a constant is per site, and is to be multiplied by both coverages. The adsorbate's atoms vibrate harmonically on a rigid slab, with imaginary modes and those under 50 cm⁻¹ raised to that, which understates the entropy of what is loosely bound. They leave out the layer's own vibrations and the entropy of its arrangements. The products apart have no energy here, so no rise to them is counted.", "°C": [200, 300, 400], "forward": {"rev-vdW-DF2_zero_point_change_to_the_top_eV": 0.02, "rev-vdW-DF2_prefactor_over_the_top_at_300_°C_per_s": "2.4e+11", "log10_rate_constant_per_s": {"rev-vdW-DF2": [8.3, 8.8, 9.2], "r²SCAN+rVV10": [11.1, 11.1, 11.1], "optB88-vdW": [6.9, 7.7, 8.2], "RPBE": [1.9, 3.6, 4.7], "range": [9.2, 7.5, 6.4], "range_without_RPBE": [4.2, 3.4, 2.9]}}, "from_the_gas": {"about": "Of an ideal gas that is trapped at every collision, and then either leaves or takes this step, on 15 sites a nm². It assumes a free way to where the path begins, which may be a ready hole in the layer, so the real chance may be orders of magnitude lower.", "collisions_per_site_and_s_at_10_Pa": [8400.0, 7600.0, 7000.0], "log10_chance_per_collision_if_the_way_in_is_free": {"rev-vdW-DF2": [-0.2, -0.9, -1.7], "r²SCAN+rVV10": [0.0, 0.0, 0.0], "optB88-vdW": [-0.2, -0.9, -1.7], "RPBE": [-19.1, -16.9, -15.4], "range": [19.1, 16.9, 15.4], "range_without_RPBE": [0.2, 0.9, 1.7]}}}, "in_rev-vdW-DF2": {"apart": {"Al(CH3)2Cl*": "Cl to 1 Al; Al to a spectator's O", "CH3*": "C to 1 Al and 2 Co"}, "along_the_path": {"before": {"eV_against_the_top_on_the_structures_mesh": 0.0, "parting_Al1–C2_Å": 2.22, "bonded": "Al to 2 Al and 2 Co; C to 1 Co; Cl to 1 Al"}, "top": {"eV_against_the_top_on_the_structures_mesh": 0.0, "parting_Al1–C2_Å": 2.3, "bonded": "Al to 2 Al and 2 Co; C to 1 Co; Cl to 1 Al"}, "after": {"eV_against_the_top_on_the_structures_mesh": -0.12, "parting_Al1–C2_Å": 2.92, "bonded": "Al to 2 Al and 1 Co; C to 1 Al and 1 Co; Cl to 1 Al"}}, "at_the_top": {"bonds_to_the_slab_Å": {"Al1–Co(s)": [2.36, 2.72], "Al1–Al(s)": [2.87, 2.89], "C2–Co(s)": [2.12], "Cl10–Al(s)": [2.62]}, "own_bonds_Å": {"Al1–C2": 2.3, "Al1–H5": 1.94, "Al1–C6": 1.98, "Al1–Cl10": 2.23}, "bader_charge_e": 0.17, "bader_charges_e": {"Al1": 2.11, "C2": -0.46, "C6": -0.71, "Cl10": -0.82}, "work_function_eV": {"the_layer_alone": 5.87, "with_it": 5.64}, "wavenumbers_cm-1": "61 94 107 114 130 168 171 204 248 301 337 388 399 603 644 659 671 766 1187 1275 1380 1399 1409 1479 2788 2934 2938 3010 3041 3053", "to_the_nearest_spectators_Å": ["H8–O(l) 2.64", "H8–O(l) 2.82", "C2–C(l) 2.89"], "structure_Å": "Al1 0.00 0.00 2.03; C2 0.99 2.07 2.13; H3 1.98 1.92 2.58; H4 0.76 3.14 2.24; H5 0.27 1.71 2.90; C6 -1.38 0.12 3.45; H7 -2.22 -0.56 3.30; H8 -1.79 1.13 3.57; H9 -0.90 -0.16 4.40; Cl10 1.84 -0.95 2.86; Al(s) -1.23 1.49 -0.09; Al(s) 2.10 -0.86 0.25; Co(s) 1.21 1.48 0.10; Co(s) -0.35 -0.78 -0.17; O(l) -4.22 1.79 2.80; O(l) -2.11 3.84 2.86; C(l) 3.12 3.97 1.68"}}, "notes": ["Al(CH3)2Cl* is bound differently on the clean face (Al to 2 Al and 2 Co; Cl to 1 Co), so the two faces' values are of unlike states.", "In RPBE the reactant lies above the free molecule at this structure, so barriers and rates from that state mean little there."], "doubts": ["Some of these results are doubtful; see the notes after them."], "notes_on_the_results": {"doubts": ["In rev-vdW-DF2 1 of 5 starts of Al(CH3)2Cl* on the clean face didn't stay as they were. The lowest of those became Al(CH3)Cl* + CH3*, 0.42 eV below the given state, which may be short-lived.", "On PET-MAD 31 of 112 starts of Al(CH3)2Cl* on the clean face broke up, so it may split as it lands. Its state is only the lowest that stayed whole.", "On a rigid slab the saddle has no imaginary mode, so its lowest one is left out of the rates."]}, "run_times": ["a search for a fragment's layers with the learned potential PET-MAD (92 atoms): 2,304 s on 16 vCPUs (AMD EPYC).", "anneals by molecular dynamics, and relaxations with a learned potential, and not DFT (76 atoms): 90 s on one shared H100.", "relaxations with a learned potential, and not DFT (76 atoms): 2 s on one shared H100.", "rev-vdW-DF2 relaxation of a slab in our DFT code, 5 runs (76 atoms): 61 to 153 s each on 16 vCPUs (AMD EPYC).", "rev-vdW-DF2 single point on a slab in our DFT code, with a search for lower electronic states, 4 runs (76 to 86 atoms): 32 to 638 s each on 16 vCPUs (AMD EPYC, Intel Xeon).", "a search for a fragment's poses with the learned potential PET-MAD (74 atoms): 1,308 s on 16 vCPUs (AMD EPYC).", "a search for a step's saddles with the learned potential PET-MAD, 2 runs (74 to 86 atoms): 1,143 to 1,297 s each on 16 vCPUs (AMD EPYC).", "a search for a fragment's poses among spectators with the learned potential PET-MAD (86 atoms): 617 s on 16 vCPUs (Intel Xeon).", "rev-vdW-DF2 search for a saddle and its ends in our DFT code, with the learned potential PET-MAD choosing the steps (86 atoms): 934 s on 16 vCPUs (Intel Xeon).", "r²SCAN+rVV10 single point on a slab in our DFT code, with a search for lower electronic states, 2 runs (76 to 86 atoms): 121 to 130 s each on 16 vCPUs (AMD EPYC).", "optB88-vdW single point on a slab in our DFT code, with a search for lower electronic states, 2 runs (76 to 86 atoms): 62 to 195 s each on 16 vCPUs (AMD EPYC, Intel Xeon).", "RPBE single point on a slab in our DFT code, with a search for lower electronic states, 2 runs (76 to 86 atoms): 26 to 45 s each on 16 vCPUs (AMD EPYC).", "rev-vdW-DF2 force constants of an adsorbate by finite differences in our DFT code, 2 runs (86 atoms): 283 to 494 s each on 16 vCPUs (AMD EPYC, Intel Xeon)."]}